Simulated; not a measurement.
{"formula": "MgTiN2", "space_group": "R-3m", "property": "lattice thermal conductivity", "of": {"temperature_K": 300}, "method": {"name": "harmonic phonons by finite displacements in r²SCAN", "program": "Our DFT code for the forces and phonopy 4.13 for the interpolation, with our own scripts for the force constants and sums", "known_error": "In our tests of r²SCAN, 11 of 136 crystals with a measured structure had an imaginary mode, and in 7 crystals whose lowest mode was at 20i to 73i cm⁻¹, VASP's lay within 9 cm⁻¹ of it."}, "notes": ["Wavevectors q are in the reciprocal axes of the conventional cell."], "caution": "Some of these results are doubtful; see the notes after them.", "values": {"conductivity_W_per_m_K": null}, "structure": {"cell": {"a": 3.01, "c": 14.938}, "sites": [["Mg", "3a", 0, 0, 0], ["Ti", "3b", 0, 0, 0.5], ["N", "6c", 0, 0, 0.2431]], "relaxed_in": "r²SCAN", "starting_structure": "a calculated one from the Materials Project"}, "ground_state": {"method": "r²SCAN", "program": "our DFT code", "energy_above_hull_meV_per_atom": 0, "magnetic_order": "none"}, "notes_on_the_results": {"notes": ["No conductivity was calculated, since the Boltzmann equation needs every phonon to be real.", "There are imaginary modes at 5 of the 8 wavevectors that were calculated. The lowest calculated mode is 99i cm⁻¹ at q = (0, 1/2, 1). It has 86% of its kinetic energy on Ti and 10% on N, and moves the atoms mostly perpendicular to c. Ti moves furthest. So the crystal would distort at 0 K, unless zero-point motion prevents it. Heat can make such a structure stable, which harmonic phonons can't show.", "The remaining notes are on the crystal's structure and ground state.", "Learned potentials relaxed some other structures of this formula and put them higher, and DFT didn't calculate them, so one may still be lower.", "At its size, the gap in r²SCAN is typically 20 to 40% too narrow, by our tests, and can be under half the real one."]}, "run_times": {"this_property": ["Our DFT code, r²SCAN single point, 7 runs (4 atoms, 1,600 k-points): 7 to 24 s each on 4 vCPUs (AMD EPYC), summing to 2.0 min.", "Our DFT code, r²SCAN single point, 27 runs: from 13 s (8 atoms, 800 k-points) to 30 s (16 atoms, 400 k-points) on 16 vCPUs (AMD EPYC), summing to 9.3 min.", "Our DFT code, r²SCAN DFPT permittivity and Born charges with their ground state (4 atoms, 392 k-points, further k-points of its own for the field's response): 11 s on 4 vCPUs (AMD EPYC).", "phonopy, phonon spectrum and thermal properties from given force constants (4 atoms): 3 s on 4 vCPUs (AMD EPYC).", "phonopy, phonon density of states from given force constants (4 atoms): 3 s on 4 vCPUs (AMD EPYC).", "Together these used 2.6 vCPU-hours."]}}